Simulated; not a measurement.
{"material": "amorphous B₀.₈Hf₀.₂O₁.₃₇N₀.₁₅ on monolayer WSe₂", "family": "amorphous insulators on monolayer channels", "design": {"channel": "WSe2", "host": "B", "guest": "Hf", "share": 0.2, "nitrogen": 0.1}, "what": "one periodic stack of amorphous B₀.₈Hf₀.₂O₁.₃₇N₀.₁₅ and monolayer WSe₂, with two interfaces", "formula": "Hf12W12B48H8N10O85Se24", "method": "A stack is periodic, with one perfect trigonal prismatic sheet of 12 formula units between the two faces of a film of the insulator. The film was melted and quenched alone by the learned potential PET-MAD, with every mass set to 25 u, and four hydrogens on each face, which extra anions balance (two H₂O in an oxide). Restraints kept it within 21 Å, the anions apart, and each hydrogen on an anion near its face. That potential, with D3's dispersion, laid the sheet on the film and set the stack's height. Then r²SCAN+rVV10 relaxed its atoms for up to about eight steps at Γ, and r²SCAN at one other k-point lined up the sheet and the film's middle by the potentials at their atoms. The insulator's edges are medians over 6 cells of the glass alone, which PET-MAD quenched and r²SCAN relaxed. They are from PBE0 with 1/ε∞ of exact exchange, in one snapshot of PET-MAD's zero-point and 300 K vibrations. The sheet is cut from the 2H crystal, as r²SCAN+rVV10 relaxes that. Its edges are the free sheet's in HSE06, each moved as spin–orbit coupling moves r²SCAN's. The code is our DFT code, but for the crystal, the spin–orbit shifts and the glass's ε∞, which are VASP's.", "check_against_measurements": {"summary": "This method failed its check, against 20 barriers for holes by photoemission on MoS₂ and WS₂ of one or more layers. A change of insulator was 1.31 eV off (root mean square), where 0.5 was allowed and predicting no change gives 1.28. The values were 1.0 eV off, and the worst, one each of TiO₂ and ZnO, 2.5 eV. Three changes of channel on silica were 0.95 eV off, against 0.57. Six conduction edges by internal photoemission were from 0.4 eV too low to 1.4 eV too high. These figures are from before hydrogen was tethered to the anions in the melt. The channel's gap, which the barrier for electrons subtracts, is unchecked, as are the density, the permittivity and the bonds.", "properties": {}}, "caveats": ["The barriers rest on the dipoles of the film's faces, which the potential and the assumed amount of hydrogen set, and the standard errors leave that out. The potential feels no long-range field, and nothing keeps a film unpolarised. So a stack's barriers are for the film's middle, between faces whose own can differ by 2 eV. An insulator that is grown on a sheet may meet it quite differently, and its screening of the sheet's gap isn't included.", "A stack has a gap if r²SCAN gives it over 0.3 eV at its one k-point. The others are averaged in, and the mean is unsound if they are the majority.", "By our own rule, a cell is partly crystallised if its cations' strongest Bragg peak is over half a perfect crystal's. Glassy ones have 0.15 to 0.4 of it, and some lie between.", "The hybrid's gaps of these glasses can miss those of real films by about 2 eV either way. Silica's is 9.9 eV against a measured 8.9 (Afanas'ev and Stesmans, 2000).", "The quick quench leaves defects in some films, such as molecules of water, or silicon with under four anions."], "this_stack": {"electron_barrier_ev": 1.032, "hole_barrier_ev": 5.202, "r2scan_gap_at_one_k_point_ev": 2.103}, "mean_of_all_stacks": {"electron_barrier_ev": 2.152, "hole_barrier_ev": 4.079, "percent_with_a_gap": 100.0}, "partly_crystallised": false, "strongest_bragg_peak_of_the_cations": 0.147, "closest_pair_across_without_hydrogen": {"atoms": "Se–B", "angstrom": 3.14}, "hydrogens_on_no_anion": 0, "oxygens_with_two_or_more_hydrogens": 0, "quench_ps": 15.0, "structure_from_learned_potential": {"lattice_angstrom": [[11.424, 0.0, 0.0], [-5.712, 9.894, 0.0], [0.0, 0.0, 27.69]], "sites_fractional": [["W", 0.1738, 0.6682, 0.0562], ["Se", 0.8401, 0.3349, 0.9965], ["Se", 0.8408, 0.3347, 0.1158], ["W", 0.3392, 0.0007, 0.0567], ["Se", 0.0066, 0.6687, 0.9969], ["Se", 0.0071, 0.6676, 0.1168], ["W", 0.1733, 0.1677, 0.0565], ["Se", 0.8394, 0.8333, 0.9972], ["Se", 0.8402, 0.8349, 0.1172], ["W", 0.34, 0.5015, 0.0562], ["Se", 0.0067, 0.1676, 0.9966], ["Se", 0.0069, 0.1686, 0.1164], ["W", 0.5066, 0.8347, 0.0565], ["Se", 0.174, 0.502, 0.9957], ["Se", 0.1743, 0.5023, 0.1157], ["W", 0.5062, 0.3344, 0.0569], ["Se", 0.1726, 0.0006, 0.9965], ["Se", 0.1732, 0.0017, 0.1169], ["W", 0.6732, 0.6677, 0.0571], ["Se", 0.3404, 0.3341, 0.9964], ["Se", 0.339, 0.3346, 0.1164], ["W", 0.8399, 0.0007, 0.0567], ["Se", 0.5078, 0.6682, 0.9965], ["Se", 0.5059, 0.6677, 0.1167], ["W", 0.6731, 0.1669, 0.0565], ["Se", 0.3403, 0.8349, 0.9962], ["Se", 0.3396, 0.8343, 0.1166], ["W", 0.8401, 0.5018, 0.0567], ["Se", 0.5065, 0.1671, 0.9972], ["Se", 0.5065, 0.1677, 0.1168], ["W", 0.0067, 0.8347, 0.057], ["Se", 0.6726, 0.5009, 0.997], ["Se", 0.6734, 0.5007, 0.1169], ["W", 0.0082, 0.3356, 0.0562], ["Se", 0.6738, 0.0007, 0.9963], ["Se", 0.6734, 0.0011, 0.1167], ["B", 0.0972, 0.2709, 0.7306], ["O", 0.0618, 0.3759, 0.2094], ["O", 0.3445, 0.3743, 0.4456], ["O", 0.5635, 0.4416, 0.6706], ["O", 0.9709, 0.5681, 0.3526], ["B", 0.6202, 0.2648, 0.3383], ["B", 0.408, 0.8318, 0.7923], ["O", 0.1322, 0.34, 0.6228], ["B", 0.5185, 0.0656, 0.7645], ["O", 0.4256, 0.5579, 0.8579], ["O", 0.8308, 0.6533, 0.9015], ["B", 0.6319, 0.845, 0.7178], ["B", 0.2358, 0.4207, 0.6605], ["B", 0.2474, 0.8666, 0.5125], ["Hf", 0.1005, 0.5076, 0.5967], ["O", 0.8766, 0.8773, 0.3476], ["Hf", 0.559, 0.7348, 0.8268], ["O", 0.9205, 0.9699, 0.7633], ["N", 0.7312, 0.3736, 0.695], ["Hf", 0.9898, 0.4121, 0.4716], ["B", 0.8651, 0.0742, 0.4689], ["N", 0.4596, 0.0876, 0.6481], ["O", 0.1197, 0.4969, 0.7742], ["O", 0.0906, 0.6782, 0.5983], ["B", 0.0266, 0.7037, 0.4824], ["B", 0.1412, 0.8091, 0.5883], ["B", 0.5624, 0.3485, 0.8533], ["O", 0.9732, 0.1965, 0.7083], ["B", 0.2073, 0.2373, 0.8008], ["B", 0.1081, 0.2212, 0.317], ["O", 0.6535, 0.8732, 0.6115], ["B", 0.9931, 0.6763, 0.3235], ["O", 0.4043, 0.5345, 0.5016], ["O", 0.8925, 0.6734, 0.4869], ["B", 0.9541, 0.3675, 0.2204], ["O", 0.5482, 0.3407, 0.4929], ["N", 0.7014, 0.2794, 0.3816], ["O", 0.7951, 0.0153, 0.5097], ["O", 0.07, 0.9708, 0.3973], ["O", 0.5936, 0.9704, 0.2844], ["O", 0.3751, 0.4513, 0.6453], ["N", 0.2416, 0.1367, 0.7822], ["O", 0.0978, 0.2359, 0.7783], ["O", 0.2272, 0.9982, 0.6762], ["O", 0.6463, 0.4588, 0.7516], ["B", 0.8303, 0.7282, 0.5102], ["B", 0.7532, 0.7746, 0.3326], ["B", 0.1965, 0.6352, 0.7818], ["N", 0.4891, 0.1742, 0.7681], ["O", 0.4209, 0.9328, 0.762], ["N", 0.6569, 0.8065, 0.3141], ["B", 0.4076, 0.1901, 0.3797], ["Hf", 0.0711, 0.9591, 0.7426], ["O", 0.2673, 0.3281, 0.8368], ["Hf", 0.994, 0.1509, 0.6362], ["O", 0.2108, 0.3548, 0.7067], ["O", 0.4849, 0.2216, 0.3391], ["O", 0.1203, 0.1227, 0.2895], ["B", 0.9109, 0.6358, 0.8686], ["Hf", 0.4379, 0.6782, 0.6365], ["O", 0.3505, 0.8852, 0.4843], ["O", 0.0561, 0.6092, 0.4699], ["O", 0.1407, 0.7092, 0.7951], ["O", 0.0163, 0.1806, 0.3524], ["B", 0.5807, 0.5045, 0.7842], ["O", 0.5184, 0.8373, 0.512], ["O", 0.517, 0.6489, 0.5721], ["O", 0.7281, 0.6425, 0.3375], ["B", 0.0694, 0.0146, 0.264], ["O", 0.9348, 0.993, 0.8955], ["Hf", 0.8609, 0.2053, 0.3711], ["O", 0.8086, 0.1062, 0.6243], ["O", 0.8764, 0.8234, 0.5475], ["O", 0.5605, 0.5913, 0.399], ["B", 0.3063, 0.4265, 0.2689], ["O", 0.5878, 0.6215, 0.7769], ["O", 0.1735, 0.4261, 0.4725], ["O", 0.8781, 0.2903, 0.3066], ["N", 0.0758, 0.8885, 0.604], ["O", 0.008, 0.4105, 0.3938], ["Hf", 0.6771, 0.8431, 0.5402], ["O", 0.2923, 0.5899, 0.566], ["O", 0.7189, 0.0215, 0.3555], ["O", 0.9897, 0.4042, 0.5433], ["O", 0.4129, 0.8425, 0.6389], ["Hf", 0.8275, 0.0792, 0.7682], ["O", 0.6755, 0.3002, 0.293], ["O", 0.9132, 0.0018, 0.4439], ["O", 0.3628, 0.3798, 0.2375], ["O", 0.652, 0.8728, 0.7656], ["O", 0.7963, 0.3849, 0.4551], ["B", 0.4824, 0.9299, 0.4982], ["B", 0.3698, 0.1619, 0.7776], ["O", 0.4752, 0.8522, 0.834], ["Hf", 0.5705, 0.5061, 0.4614], ["O", 0.8371, 0.3564, 0.2314], ["O", 0.677, 0.3474, 0.8402], ["B", 0.6573, 0.9336, 0.3184], ["B", 0.262, 0.2506, 0.4218], ["O", 0.9344, 0.696, 0.8248], ["B", 0.9894, 0.877, 0.3637], ["O", 0.9209, 0.5192, 0.7726], ["B", 0.3566, 0.113, 0.6607], ["B", 0.0398, 0.0482, 0.4255], ["O", 0.8812, 0.1932, 0.4498], ["O", 0.9921, 0.0375, 0.5812], ["O", 0.8926, 0.305, 0.7777], ["B", 0.3996, 0.5917, 0.5451], ["O", 0.2446, 0.5526, 0.6593], ["N", 0.5081, 0.4146, 0.8237], ["B", 0.7506, 0.4046, 0.4092], ["N", 0.695, 0.4919, 0.4082], ["B", 0.4339, 0.9625, 0.6432], ["O", 0.9655, 0.5562, 0.8805], ["O", 0.7227, 0.8285, 0.8666], ["B", 0.0477, 0.5096, 0.3596], ["O", 0.3094, 0.2262, 0.3806], ["O", 0.4915, 0.2871, 0.8942], ["B", 0.7959, 0.3151, 0.2796], ["Hf", 0.5923, 0.2173, 0.4594], ["O", 0.5454, 0.73, 0.6954], ["O", 0.9809, 0.6616, 0.2753], ["O", 0.3346, 0.6977, 0.7763], ["O", 0.2601, 0.8788, 0.5619], ["O", 0.7156, 0.9648, 0.6913], ["B", 0.3982, 0.4355, 0.8422], ["B", 0.6594, 0.573, 0.378], ["N", 0.1988, 0.3573, 0.3041], ["B", 0.4302, 0.3716, 0.658], ["O", 0.6967, 0.6892, 0.4998], ["B", 0.0041, 0.6796, 0.7852], ["B", 0.1142, 0.9646, 0.6475], ["Hf", 0.7208, 0.3226, 0.7742], ["B", 0.8258, 0.9609, 0.8662], ["O", 0.938, 0.416, 0.6454], ["B", 0.8341, 0.3944, 0.6678], ["O", 0.5725, 0.0641, 0.4971], ["B", 0.293, 0.4412, 0.4733], ["O", 0.0353, 0.7965, 0.3469], ["O", 0.0341, 0.0078, 0.6712], ["O", 0.8225, 0.0579, 0.838], ["O", 0.1219, 0.8334, 0.4943], ["O", 0.0126, 0.771, 0.7465], ["B", 0.2239, 0.4951, 0.3098], ["B", 0.9839, 0.4429, 0.7759], ["B", 0.7211, 0.9818, 0.6414], ["O", 0.0279, 0.9126, 0.2388], ["O", 0.3354, 0.5602, 0.2778], ["O", 0.4298, 0.1346, 0.4194], ["O", 0.3526, 0.2329, 0.6586], ["B", 0.6449, 0.4283, 0.7026], ["O", 0.6564, 0.1143, 0.7638], ["O", 0.1652, 0.5551, 0.333], ["O", 0.1414, 0.1708, 0.4426], ["B", 0.9866, 0.9184, 0.5756], ["H", 0.5716, 0.7272, 0.3007], ["H", 0.9969, 0.7443, 0.2591], ["H", 0.5549, 0.9067, 0.2584], ["H", 0.4324, 0.4491, 0.2179], ["H", 0.8021, 0.7151, 0.89], ["H", 0.5304, 0.2447, 0.9135], ["H", 0.9366, 0.5153, 0.9118], ["H", 0.9991, 0.0882, 0.8947]]}, "structure_after_r2scan": {"lattice_angstrom": [[11.424, 0.0, 0.0], [-5.712, 9.894, 0.0], [0.0, 0.0, 27.69]], "sites_fractional": [["W", 0.2404, 0.6589, 0.0592], ["Se", 0.9078, 0.3267, 0.9987], ["Se", 0.9071, 0.3253, 0.1187], ["W", 0.4068, 0.9927, 0.0592], ["Se", 0.074, 0.66, 0.999], ["Se", 0.0738, 0.6595, 0.1196], ["W", 0.2406, 0.1595, 0.0595], ["Se", 0.9073, 0.8264, 0.999], ["Se", 0.907, 0.8263, 0.1197], ["W", 0.4071, 0.4933, 0.0591], ["Se", 0.0745, 0.1597, 0.999], ["Se", 0.0739, 0.1598, 0.1196], ["W", 0.574, 0.8263, 0.059], ["Se", 0.2411, 0.4933, 0.9985], ["Se", 0.2412, 0.493, 0.1196], ["W", 0.5739, 0.3263, 0.0595], ["Se", 0.24, 0.9929, 0.999], ["Se", 0.2406, 0.9929, 0.1198], ["W", 0.741, 0.6593, 0.0592], ["Se", 0.407, 0.3265, 0.9993], ["Se", 0.4072, 0.3267, 0.1197], ["W", 0.9071, 0.9928, 0.0592], ["Se", 0.5746, 0.6595, 0.9987], ["Se", 0.5741, 0.6596, 0.1194], ["W", 0.7401, 0.1591, 0.0587], ["Se", 0.4069, 0.8258, 0.9988], ["Se", 0.4072, 0.826, 0.1194], ["W", 0.9069, 0.4929, 0.0592], ["Se", 0.5731, 0.1596, 0.9987], ["Se", 0.574, 0.1592, 0.1194], ["W", 0.0737, 0.8265, 0.0594], ["Se", 0.7398, 0.4918, 0.999], ["Se", 0.7407, 0.4928, 0.1199], ["W", 0.0751, 0.327, 0.0591], ["Se", 0.7406, 0.9924, 0.9986], ["Se", 0.7404, 0.9932, 0.1193], ["B", 0.0807, 0.2697, 0.7293], ["O", 0.0913, 0.4777, 0.2178], ["O", 0.3319, 0.3762, 0.4437], ["O", 0.5448, 0.4422, 0.6717], ["O", 0.9376, 0.5513, 0.3492], ["B", 0.6083, 0.2632, 0.3348], ["B", 0.3944, 0.8328, 0.7923], ["O", 0.1158, 0.3403, 0.6214], ["B", 0.503, 0.0656, 0.7627], ["O", 0.4116, 0.5556, 0.8577], ["O", 0.8036, 0.6446, 0.8978], ["B", 0.6143, 0.8422, 0.7172], ["B", 0.219, 0.4214, 0.6591], ["B", 0.2352, 0.8675, 0.5109], ["Hf", 0.0826, 0.507, 0.5949], ["O", 0.8597, 0.8762, 0.3453], ["Hf", 0.5433, 0.7331, 0.8271], ["O", 0.9032, 0.9681, 0.7612], ["N", 0.7107, 0.3699, 0.693], ["Hf", 0.9741, 0.4099, 0.4693], ["B", 0.8522, 0.0739, 0.4659], ["N", 0.4419, 0.0865, 0.6459], ["O", 0.1056, 0.496, 0.7742], ["O", 0.0758, 0.6793, 0.5954], ["B", 0.0135, 0.7033, 0.4807], ["B", 0.1287, 0.8112, 0.5865], ["B", 0.5377, 0.3347, 0.8506], ["O", 0.9567, 0.1961, 0.7067], ["B", 0.1915, 0.2365, 0.7997], ["B", 0.1039, 0.246, 0.3143], ["O", 0.6403, 0.871, 0.6103], ["B", 0.9652, 0.6691, 0.3247], ["O", 0.3889, 0.5348, 0.5003], ["O", 0.8795, 0.6743, 0.4849], ["B", 0.9713, 0.4367, 0.2246], ["O", 0.5396, 0.3444, 0.4928], ["N", 0.6887, 0.2786, 0.3786], ["O", 0.7834, 0.0112, 0.5068], ["O", 0.0588, 0.9781, 0.3917], ["O", 0.521, 0.934, 0.3042], ["O", 0.3583, 0.4508, 0.6435], ["N", 0.2264, 0.1372, 0.781], ["O", 0.0818, 0.2339, 0.7766], ["O", 0.2125, 0.9993, 0.6761], ["O", 0.6336, 0.4596, 0.7515], ["B", 0.8185, 0.7293, 0.5092], ["B", 0.7341, 0.7728, 0.3322], ["B", 0.1821, 0.6345, 0.7815], ["N", 0.4725, 0.1734, 0.764], ["O", 0.4054, 0.9326, 0.7617], ["N", 0.6334, 0.8014, 0.3168], ["B", 0.3979, 0.1986, 0.3765], ["Hf", 0.0553, 0.9588, 0.7421], ["O", 0.2498, 0.3278, 0.8357], ["Hf", 0.9792, 0.1507, 0.6349], ["O", 0.1943, 0.355, 0.7052], ["O", 0.4743, 0.226, 0.336], ["O", 0.1156, 0.1615, 0.2794], ["B", 0.8854, 0.6279, 0.8659], ["Hf", 0.422, 0.6769, 0.6353], ["O", 0.3385, 0.8888, 0.4825], ["O", 0.0429, 0.6087, 0.4684], ["O", 0.1253, 0.7084, 0.7938], ["O", 0.0118, 0.1905, 0.3499], ["B", 0.5649, 0.5024, 0.7844], ["O", 0.5045, 0.8393, 0.5115], ["O", 0.5004, 0.6486, 0.5707], ["O", 0.7116, 0.641, 0.3367], ["B", 0.071, 0.0392, 0.2654], ["O", 0.9222, 0.9909, 0.8935], ["Hf", 0.8487, 0.2042, 0.3679], ["O", 0.7934, 0.1041, 0.6236], ["O", 0.8657, 0.823, 0.5467], ["O", 0.548, 0.594, 0.3994], ["B", 0.3136, 0.4628, 0.2761], ["O", 0.5715, 0.6193, 0.7769], ["O", 0.1583, 0.4239, 0.4718], ["O", 0.8654, 0.2862, 0.3032], ["N", 0.065, 0.8915, 0.6031], ["O", 0.9934, 0.4105, 0.3929], ["Hf", 0.6631, 0.8425, 0.5384], ["O", 0.2756, 0.5901, 0.5646], ["O", 0.7062, 0.0209, 0.3562], ["O", 0.973, 0.4033, 0.5419], ["O", 0.3987, 0.8426, 0.6371], ["Hf", 0.8109, 0.0779, 0.7674], ["O", 0.6642, 0.2962, 0.2896], ["O", 0.9018, 0.0048, 0.4397], ["O", 0.3777, 0.4234, 0.2454], ["O", 0.6344, 0.8695, 0.7648], ["O", 0.7842, 0.3865, 0.4521], ["B", 0.4706, 0.9327, 0.496], ["B", 0.3548, 0.1624, 0.7762], ["O", 0.4626, 0.854, 0.8337], ["Hf", 0.5562, 0.5059, 0.4606], ["O", 0.8421, 0.3899, 0.2331], ["O", 0.6564, 0.3401, 0.8381], ["B", 0.6212, 0.9195, 0.3256], ["B", 0.25, 0.2548, 0.4183], ["O", 0.9185, 0.6955, 0.8229], ["B", 0.9701, 0.8735, 0.3625], ["O", 0.9061, 0.5175, 0.7704], ["B", 0.3417, 0.1137, 0.6598], ["B", 0.028, 0.0533, 0.4207], ["O", 0.8668, 0.1932, 0.4485], ["O", 0.981, 0.0394, 0.5796], ["O", 0.8783, 0.3037, 0.7769], ["B", 0.3831, 0.592, 0.5437], ["O", 0.2283, 0.5531, 0.6581], ["N", 0.4896, 0.4096, 0.8226], ["B", 0.7357, 0.4028, 0.4057], ["N", 0.6737, 0.4848, 0.4061], ["B", 0.4174, 0.9619, 0.6412], ["O", 0.9315, 0.5405, 0.8763], ["O", 0.7095, 0.828, 0.8648], ["B", 0.0284, 0.5114, 0.3597], ["O", 0.2987, 0.2339, 0.3768], ["O", 0.4585, 0.2578, 0.8877], ["B", 0.7899, 0.3225, 0.277], ["Hf", 0.5818, 0.222, 0.4569], ["O", 0.528, 0.7273, 0.6944], ["O", 0.9618, 0.6709, 0.2764], ["O", 0.3203, 0.6974, 0.7769], ["O", 0.2482, 0.8802, 0.5604], ["O", 0.6978, 0.9622, 0.6904], ["B", 0.3817, 0.4329, 0.8417], ["B", 0.6426, 0.5709, 0.3769], ["N", 0.1964, 0.3856, 0.3072], ["B", 0.4135, 0.3719, 0.6573], ["O", 0.6846, 0.6898, 0.4992], ["B", 0.989, 0.6797, 0.7839], ["B", 0.1004, 0.9657, 0.6468], ["Hf", 0.7066, 0.3225, 0.7732], ["B", 0.8129, 0.9602, 0.8651], ["O", 0.9207, 0.4176, 0.6441], ["B", 0.8148, 0.3935, 0.6659], ["O", 0.5623, 0.0659, 0.4933], ["B", 0.2789, 0.4414, 0.4716], ["O", 0.0044, 0.7785, 0.3543], ["O", 0.0184, 0.0074, 0.6701], ["O", 0.8081, 0.0565, 0.8364], ["O", 0.1085, 0.8326, 0.4934], ["O", 0.998, 0.7709, 0.7449], ["B", 0.2203, 0.5212, 0.3155], ["B", 0.9695, 0.4417, 0.7751], ["B", 0.706, 0.9789, 0.6405], ["O", 0.0334, 0.9246, 0.2505], ["O", 0.3415, 0.5943, 0.289], ["O", 0.419, 0.1467, 0.4175], ["O", 0.3368, 0.2332, 0.6575], ["B", 0.6277, 0.4271, 0.7027], ["O", 0.641, 0.1139, 0.7621], ["O", 0.1532, 0.5748, 0.3376], ["O", 0.1296, 0.1741, 0.4391], ["B", 0.9749, 0.9195, 0.5745], ["H", 0.5458, 0.7207, 0.3051], ["H", 0.9869, 0.7608, 0.2636], ["H", 0.4655, 0.8612, 0.2825], ["H", 0.4545, 0.4964, 0.2296], ["H", 0.7854, 0.7158, 0.8884], ["H", 0.4988, 0.2171, 0.9071], ["H", 0.8976, 0.4953, 0.9068], ["H", 0.9856, 0.0861, 0.8959]]}, "definitions": "The barrier for holes is the channel's valence edge less the insulator's, and that for electrons is the insulator's conduction edge less the channel's. By our own rule, the glass's valence edge passes over one filled level for every 20 anions, which in oxides usually puts it 0.2 to 0.7 eV under the highest, and with nitrogen can put it further. Its conduction edge passes over up to as many empty levels that are spread over fewer than ten atoms.", "run_times": ["r²SCAN and HSE06 on the channel in our DFT code, 2 runs (3 to 12 atoms): 24 to 45 s each on 16 vCPUs (AMD EPYC, Intel Xeon).", "melt, quench and vibrations of the glass with PET-MAD, 6 runs (126 atoms): 2,631 to 3,437 s each on 4 vCPUs (AMD EPYC).", "r²SCAN relaxation of the glass in our DFT code, 6 runs (126 atoms): 269 to 983 s each on 16 vCPUs (AMD EPYC, Intel Xeon).", "levels of the glass in our DFT code, once with HSE06 and twice with dielectric-dependent PBE0, 6 runs (126 atoms): 377 to 813 s each on 16 vCPUs (AMD EPYC, Intel Xeon).", "melt and quench of the film with PET-MAD, 16 runs (163 atoms): 1,675 to 3,183 s each on 4 vCPUs (AMD EPYC, Intel Xeon).", "relaxation of the sheet on the film with PET-MAD and D3, 16 runs (199 atoms): 659 to 969 s each on 4 vCPUs (AMD EPYC).", "r²SCAN+rVV10 relaxation of the stack in our DFT code, 15 runs (199 atoms): 101 to 188 s each on 16 vCPUs (AMD EPYC).", "r²SCAN+rVV10 relaxation of the stack in our DFT code, with no result as it stopped with an error, 2 runs: 272 to 285 s each on 16 vCPUs (AMD EPYC)."]}